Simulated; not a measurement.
{"formula": "FrTlMnCl4", "space_group": "P2_1/m", "property": "orbital make-up of the electronic states", "method": {"name": "r²SCAN+U+rVV10 (U = 1.7 eV on Mn), with Löwdin's projections of the states", "program": "our DFT code", "known_error": "In our tests on eleven compounds of Cr to Ni, VASP's U, which acts on other orbitals than our DFT code's, gave the d states 1 to 9 points more of the valence edge, in one made the lowest empty state another band's, and moved the d states' centre up by up to 0.4 eV and the anion's p down by up to 0.6 in the five where those were compared, while another choice of orbitals often changes a share by 10 to 60% of itself."}, "notes": ["Our DFT code projects the states on free atoms' orbitals, made orthogonal by Löwdin's method, and our own script averages over energy, so counts and shares are approximate.", "A shell's centre is the mean energy of the middle 80% of its filled states, over all its element's atoms, and its marks are the means around their 10% and 90% points. Its count includes its share of the bonds, so a formally empty shell has one too.", "Energies are from the valence-band top, and states are counted down to −12 eV, or −17 for Tl 6s, Tl 6p and Cl 3p. A shell may have gaps between its marks, so its centre is a mean and needn't be a level. Weight in a distant band can pull a mark far out, and the centre too.", "The U lowers the filled states of the shell that it acts on and raises the empty ones, so these figures depend on its size.", "The shares of the highest filled and the lowest empty state are means over any states that are degenerate with them. Those within 0.3 eV can differ, since a flatter band nearby can outweigh that state.", "The rest of the states lies in shells that aren't named, such as most elements' outer s, or in no orbital, as between the atoms. Most metals' empty p shells aren't projected on, so their neighbours' counts and shares take in part of that weight.", "These states are calculated without spin–orbit coupling, which would split Tl 6p.", "The remaining notes are on the crystal's structure and ground state.", "Nearly all the compounds of Fr from which the hull is built are copies of like elements' compounds, so a missing competing phase is likelier than usual.", "In our tests on five chlorides and bromides, the gap in r²SCAN with a U was up to 1.5 eV too narrow.", "With spin–orbit coupling a gap in r²SCAN+U+rVV10 is usually too narrow, so it needn't be nearer the real one than the gap without.", "r²SCAN+U+rVV10 can choose the wrong magnetic order, or give one to a crystal that really has none."], "caution": "The crystal's structure or ground state is in some doubt; see the notes after the results.", "structure": {"cell": {"a": 6.395, "b": 7.236, "c": 10.335, "beta": 114.18}, "sites": [["Fr", "2e", 0.1553, 0.25, 0.4061], ["Tl", "2e", 0.3239, 0.25, 0.9834], ["Mn", "2e", 0.6742, 0.25, 0.7912], ["Cl", "2e", 0.8815, 0.25, 0.0412], ["Cl", "2e", 0.8893, 0.25, 0.6555], ["Cl", "4f", 0.5612, 0.4861, 0.2637]], "relaxed_in": "r²SCAN+U+rVV10 (U = 1.7 eV on Mn)", "starting_structure": "a guess, made by putting other elements into another crystal's structure, with its cell estimated from like compounds, by learned potentials and a fit to DFT's volumes"}, "values": {"filled_shells": {"Tl 6s": {"electrons_per_atom": 1.9, "centre_eV": -3.2, "lower_mark_eV": -4.6, "upper_mark_eV": -0.5}, "Tl 6p": {"electrons_per_atom": 0.8, "centre_eV": null, "lower_mark_eV": null, "upper_mark_eV": -1.4}, "Mn 3d": {"electrons_per_atom": 5.2, "centre_eV": -2.46, "lower_mark_eV": -3.6, "upper_mark_eV": -0.3}, "Cl 3p": {"electrons_per_atom": 5.6, "centre_eV": -1.88, "lower_mark_eV": -3.5, "upper_mark_eV": -0.6}}, "shares_within_0.3_eV_of_the_valence_band_top_percent": {"Cl 3p": 66, "Mn 3d": 27, "Tl 6s": 5, "the rest": 2}, "shares_within_0.3_eV_of_the_conduction_band_bottom_percent": {"Tl 6p": 77, "Cl 3p": 9, "Mn 3d": 4, "the rest": 9}, "shares_of_the_highest_filled_state_percent": {"Cl 3p": 70, "Mn 3d": 28, "the rest": 2}, "shares_of_the_lowest_empty_state_percent": {"Tl 6p": 80, "Cl 3p": 8, "Mn 3d": 2, "the rest": 10}}, "ground_state": {"method": "r²SCAN+U+rVV10", "program": "our DFT code", "energy_above_hull_meV_per_atom": 53, "magnetic_order": "antiferromagnetic"}, "notes_on_the_results": {"notes": ["Part of Tl 6p lies far down, among the s bands, which pull its lower mark down to −14.3 eV, and can pull its centre too, which comes out at −4.56 eV, so neither is given as a value.", "The remaining notes are on the crystal's structure and ground state.", "The crystal's relaxation moved far from the starting structure."]}, "run_times": {"this_property": ["Our DFT code, r²SCAN+U+rVV10 single point with density of states (14 atoms, 48 k-points, 432-point k-mesh for the density of states, spin-polarised): 5.6 min on 16 vCPUs (Intel Xeon)."]}}